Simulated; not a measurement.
{"formula": "C14H7N3O6", "space_group": "P2/c", "property": "orbital make-up of the electronic states", "method": {"name": "r²SCAN+rVV10, with Löwdin's projections of the states", "program": "our DFT code", "known_error": "In our tests on 61 crystals, our DFT code and VASP agreed within 0.05 eV on a centre and 1 point on a share nine times in ten, but another choice of orbitals often changes a share by 10 to 60% of itself, and typically moves a centre by 0.1 eV, or by 0.3 for an early metal's d and 0.7 for a metal's p."}, "notes": ["Our DFT code projects the states on free atoms' orbitals, made orthogonal by Löwdin's method, and our own script averages over energy, so counts and shares are approximate.", "A shell's centre is the mean energy of the middle 80% of its filled states, over all its element's atoms, and its marks are the means around their 10% and 90% points. Its count includes its share of the bonds, so a formally empty shell has one too.", "Energies are from the valence-band top, and states are counted down to −12 eV. A shell may have gaps between its marks, so its centre is a mean and needn't be a level. Weight in a distant band can pull a mark far out, and the centre too.", "The shares of the highest filled and the lowest empty state are means over any states that are degenerate with them. Those within 0.3 eV can differ, since a flatter band nearby can outweigh that state.", "The rest of the states lies in shells that aren't named, such as most elements' outer s, or in no orbital, as between the atoms.", "The remaining notes are on the crystal's structure and ground state.", "In a crystal of molecules, the gap in r²SCAN+rVV10 was typically 35 to 45% narrower than by G₀W₀ in our tests."], "caution": "Some of these results are doubtful; see the notes after them.", "structure": {"cell": {"a": 5.013, "b": 12.492, "c": 10.428, "beta": 106.83}, "sites": [["C", "2e", 0, 0.0124, 0.25], ["C", "2e", 0, 0.7894, 0.25], ["C", "4g", 0.0823, 0.49, 0.2063], ["C", "4g", 0.0844, 0.3003, 0.2074], ["C", "4g", 0.1458, 0.1882, 0.181], ["C", "4g", 0.1692, 0.3944, 0.1617], ["C", "4g", 0.2281, 0.1529, 0.8238], ["C", "4g", 0.2354, 0.042, 0.8246], ["H", "2e", 0, 0.7031, 0.25], ["H", "4g", 0.1475, 0.435, 0.6724], ["H", "4g", 0.2989, 0.3939, 0.0946], ["H", "4g", 0.4183, -0.0016, 0.8811], ["O", "4g", 0.29, 0.1528, 0.1159], ["O", "4g", 0.3193, 0.1596, 0.5406], ["O", "4g", 0.4608, 0.3097, 0.9044], ["N", "2e", 0, 0.1254, 0.25], ["N", "4g", 0.4742, 0.2118, 0.9024]], "relaxed_in": "r²SCAN+rVV10", "starting_structure": "a measured one from the Crystallography Open Database"}, "values": {"filled_shells": {"C 2p": {"electrons_per_atom": 2.6, "centre_eV": -4.5, "lower_mark_eV": -9.0, "upper_mark_eV": -0.7}, "H 1s": {"electrons_per_atom": 0.7, "centre_eV": -5.29, "lower_mark_eV": -8.9, "upper_mark_eV": -2.8}, "O 2p": {"electrons_per_atom": 4.4, "centre_eV": -3.03, "lower_mark_eV": -7.7, "upper_mark_eV": -0.7}, "N 2p": {"electrons_per_atom": 2.4, "centre_eV": -6.6, "lower_mark_eV": -10.0, "upper_mark_eV": -0.8}}, "shares_within_0.3_eV_of_the_valence_band_top_percent": {"C 2p": 51, "O 2p": 34, "N 2p": 12, "the rest": 2}, "shares_within_0.3_eV_of_the_conduction_band_bottom_percent": {"O 2p": 41, "C 2p": 32, "N 2p": 24, "the rest": 3}, "shares_of_the_highest_filled_state_percent": {"C 2p": 92, "O 2p": 7}, "shares_of_the_lowest_empty_state_percent": {"C 2p": 39, "O 2p": 38, "N 2p": 20, "the rest": 3}}, "ground_state": {"method": "r²SCAN+rVV10", "program": "our DFT code", "energy_above_hull_meV_per_atom": 435, "magnetic_order": "none"}, "notes_on_the_results": {"notes": ["What a shell has below the lowest energy that is counted, as in the 2s bands of N, O and F, is left out, so its count can be short. That limit may run through a band here, so the marks and centres of N 2p may depend on it."]}, "run_times": {"this_property": ["Our DFT code, r²SCAN+rVV10 single point with density of states (60 atoms, 45 k-points, 330-point k-mesh for the density of states): 2.5 min on 16 vCPUs (Intel Xeon)."]}}